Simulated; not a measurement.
{"material": "amorphous SiO₂/largely crystalline HfO₂ with an oxide layer of 75% Li and 25% Mo", "family": "dipole layers between amorphous silica and largely crystalline hafnia", "design": {"dopant": "Mo", "codopant": "Li", "share": 75}, "added_cations_1e14_per_cm2": {"Li": 5.44, "Mo": 1.81}, "method": "Learned potentials made this structure. NEP89 quenched the two films, and PET-MAD relaxed them, and then, with every mass set to 25 u, melted the middle of the stack at 5000 K, held it at 3200 K for 4.5 ps, cooled it to 1400 K in 9 ps and then to 100 K, and relaxed it. r²SCAN at 500 eV (PAW, Γ point, dipole correction) then relaxed it for up to 12 steps, towards 0.12 eV/Å. Atoms tagged 0 stayed where the potentials put them, and those tagged 2 moved as one body. The undoped stacks' and crystalline oxides' values were calculated beforehand in the DFT code, with the same PAW files. A threshold shift is the vacuum step of a blank, which is the same stack with a layer of HfO₂, less this stack's.", "check_against_measurements": "This method missed its check: for six elements, differences between mean shifts were 0.32 V off, where 0.25 was allowed and predicting no change gives 0.44. That supports a large change's direction, and not its size. The other quantities are unchecked. No measured shift was compared for Li. No measured shift was compared for Mo.", "limits": "There is no silicon channel, gate metal or fixed charge, and the layer was put at the interface by hand. The potentials have no explicit long-range electrostatics. PET-MAD's energies favour large dipoles more than r²SCAN's do, so it probably exaggerates differences between layers. The slab's free faces can set its gap. The melt's height is fixed by an assumed volume for each oxide, which the added thickness mostly repeats.", "note": "This is one small glass. Its step scatters from glass to glass by 0.6 to 1.2 V, depending on the layer, so only the mean of many is a prediction. A state's shares are as the DFT code divides it among the atoms, and another division would give other shares.", "zero_of_the_shifts": "The blank only adds HfO₂ to HfO₂, which should shift nothing, yet its vacuum step lies 0.26 ± 0.05 V from that of the stack with no layer, for an unknown cause. So the zero of these shifts is unsure by about that much, and those from the blank were mostly more negative than the measured ones.", "threshold_shift_of_all_cells_V": {"mean": -0.818, "standard_error": 0.082, "cells": 128, "mean_from_the_stack_with_no_layer": -0.553}, "r2SCAN": {"vacuum_step_hafnia_less_silica_eV": -1.026, "slab_gap_eV": 2.78, "highest_filled_state_shares": {"O": 0.96, "Si": 0.0, "Hf": 0.04, "Li": 0.0, "Mo": 0.0}, "lowest_empty_state_shares": {"O": 0.39, "Si": 0.01, "Hf": 0.01, "Li": 0.01, "Mo": 0.58}, "threshold_shift_V": -0.651, "largest_force_left_eV_per_angstrom": 0.303, "dopants": {"Li": {"effective_coordination_number": 3.12, "oxygen_bond_angstrom": 1.947, "share_of_its_oxygens_on_Si": 0.53, "share_of_its_oxygens_on_Hf": 0.53}, "Mo": {"effective_coordination_number": 3.96, "oxygen_bond_angstrom": 1.781, "share_of_its_oxygens_on_Si": 0.33, "share_of_its_oxygens_on_Hf": 0.44}}, "Si_O_Si_bridges": 43, "oxygens_on_one_Si": 11, "O_O_bonds": 0}, "structure_from_the_learned_potentials": {"cell_angstrom": [10.5, 10.5, 28.0], "elements": "O O O O Si O O Si Si Si O O Si O O O O Si Si O O O O O Si Si O Si O O O O O Si Si Si O Si Si Si Si O O O O O O Si O O O O O O O O O O Si Si Si O O Si O O Si O O O Si O O O Hf O O Hf O O O Hf O O Hf O Hf Hf O O O O Hf Hf Hf O O O Hf Hf O O O O O O O Hf Hf Hf Hf O O Hf Hf O O O O Hf O O Hf Hf O Hf O Hf O O O Hf O O O O O O Hf O O O O O Li Li Li O O Mo Li Li O O O Mo O O O Li O", "tags": "01001011111001110110111010011010100000000111001001101010000100000110111021211212122221222112111221122222221111111222111112112112121212122222121111111111111111111", "positions_angstrom": [[6.782, 2.084, 7.268], [9.354, 0.356, 12.801], [2.41, 1.189, 8.065], [6.141, 0.869, 5.028], [3.857, 7.472, 15.933], [6.708, 7.78, 6.297], [4.862, 7.96, 14.81], [9.088, 1.314, 11.536], [10.327, 5.337, 9.534], [6.535, 7.65, 11.824], [5.161, 2.244, 11.896], [4.824, 8.987, 5.149], [7.979, 6.825, 6.715], [7.58, 1.828, 11.566], [4.705, 6.111, 9.669], [10.307, 6.96, 9.921], [10.348, 5.186, 7.95], [2.312, 0.575, 9.534], [8.679, 6.99, 9.595], [9.706, 1.882, 7.671], [1.221, 1.516, 10.276], [5.771, 6.116, 12.07], [8.651, 5.303, 9.821], [5.014, 4.557, 7.465], [4.768, 2.06, 10.313], [10.426, 5.354, 6.335], [1.465, 5.712, 5.883], [1.011, 2.897, 11.138], [2.042, 9.496, 9.189], [2.702, 5.34, 8.161], [0.774, 4.268, 10.232], [10.083, 3.88, 5.778], [9.968, 2.685, 11.692], [9.359, 0.531, 8.505], [7.016, 2.098, 5.655], [4.957, 0.007, 5.756], [5.346, 5.989, 5.207], [6.513, 0.741, 8.125], [1.21, 9.049, 7.789], [5.143, 7.518, 5.816], [9.977, 2.309, 6.124], [7.639, 7.648, 10.632], [5.087, 8.204, 11.252], [2.135, 3.105, 12.213], [9.336, 6.486, 5.839], [7.905, 10.429, 8.144], [3.646, 0.877, 10.393], [2.366, 6.455, 7.034], [0.948, 1.643, 5.789], [7.023, 8.196, 13.198], [5.974, 1.344, 9.513], [7.331, 5.355, 6.904], [9.632, 5.425, 12.59], [8.602, 1.874, 5.315], [4.211, 3.479, 9.668], [1.222, 7.476, 7.579], [6.362, 3.542, 5.255], [3.753, 7.246, 6.68], [2.174, 0.802, 6.469], [4.348, 6.711, 11.146], [5.979, 4.816, 6.185], [10.334, 9.829, 8.064], [5.356, 10.391, 7.354], [4.13, 4.898, 8.782], [1.809, 9.721, 6.441], [2.973, 6.404, 11.757], [6.597, 2.346, 12.79], [3.577, 0.885, 5.649], [9.332, 0.644, 10.103], [7.079, 3.952, 12.637], [8.626, 0.428, 14.272], [8.545, 7.534, 8.034], [7.592, 5.658, 21.145], [4.562, 0.88, 17.43], [2.34, 6.777, 21.442], [3.768, 5.863, 16.426], [7.165, 2.114, 16.858], [9.342, 1.525, 21.443], [8.504, 9.455, 14.864], [7.59, 8.184, 20.953], [0.77, 3.129, 16.84], [4.09, 4.193, 22.542], [4.082, 2.937, 20.959], [5.84, 8.15, 22.905], [2.34, 1.528, 21.443], [5.8, 6.852, 19.356], [5.842, 6.776, 21.437], [4.089, 9.442, 22.54], [2.343, 5.343, 22.972], [7.522, 7.396, 16.983], [9.787, 1.89, 18.61], [0.587, 8.183, 20.956], [7.444, 8.178, 18.882], [9.086, 2.659, 16.75], [2.282, 4.341, 16.285], [5.843, 5.341, 22.965], [0.588, 2.934, 20.961], [9.437, 6.576, 15.189], [5.129, 1.377, 15.475], [5.841, 1.526, 21.442], [9.341, 2.898, 22.913], [2.338, 8.15, 22.911], [5.84, 0.09, 22.968], [2.341, 0.092, 22.969], [4.09, 0.411, 21.15], [7.59, 2.934, 20.958], [2.698, 4.264, 18.417], [6.937, 8.364, 15.253], [4.174, 2.591, 18.496], [0.913, 3.017, 18.856], [3.909, 8.988, 19.078], [2.714, 7.038, 19.222], [4.032, 0.601, 14.174], [0.59, 9.439, 22.54], [7.591, 9.438, 22.538], [9.341, 0.088, 22.97], [8.804, 4.446, 17.731], [10.2, 8.298, 17.397], [5.828, 9.502, 19.132], [6.612, 0.519, 17.97], [8.998, 6.866, 19.274], [7.591, 0.409, 21.151], [9.365, 6.326, 17.348], [4.288, 5.84, 18.468], [9.34, 8.147, 22.908], [1.517, 7.853, 17.569], [1.291, 4.877, 14.51], [7.592, 4.192, 22.538], [5.851, 1.752, 19.39], [9.34, 5.341, 22.967], [6.208, 10.075, 16.082], [0.591, 4.19, 22.545], [2.352, 1.78, 19.273], [5.839, 2.901, 22.91], [0.876, 5.87, 17.22], [0.591, 0.407, 21.15], [0.593, 5.656, 21.151], [2.339, 2.901, 22.915], [9.342, 6.775, 21.438], [4.082, 8.186, 20.956], [3.748, 2.962, 16.335], [4.09, 5.66, 21.15], [5.652, 3.039, 14.234], [5.371, 4.223, 18.506], [8.515, 4.224, 11.47], [3.394, 1.856, 12.855], [7.236, 3.949, 19.124], [4.037, 5.061, 13.879], [2.349, 7.979, 15.752], [5.744, 4.878, 13.72], [10.014, 10.118, 17.992], [2.459, 4.909, 12.716], [7.104, 1.179, 13.949], [6.542, 5.844, 14.887], [8.228, 9.932, 18.378], [10.006, 5.19, 14.248], [9.454, 1.278, 15.349], [2.193, 9.57, 18.416], [9.088, 3.86, 14.928], [4.125, 9.324, 13.641], [4.39, 7.919, 17.435]]}, "structure_after_r2SCAN": {"cell_angstrom": [10.5, 10.5, 28.0], "elements": "O O O O Si O O Si Si Si O O Si O O O O Si Si O O O O O Si Si O Si O O O O O Si Si Si O Si Si Si Si O O O O O O Si O O O O O O O O O O Si Si Si O O Si O O Si O O O Si O O O Hf O O Hf O O O Hf O O Hf O Hf Hf O O O O Hf Hf Hf O O O Hf Hf O O O O O O O Hf Hf Hf Hf O O Hf Hf O O O O Hf O O Hf Hf O Hf O Hf O O O Hf O O O O O O Hf O O O O O Li Li Li O O Mo Li Li O O O Mo O O O Li O", "tags": "01001011111001110110111010011010100000000111001001101010000100000110111021211212122221222112111221122222221111111222111112112112121212122222121111111111111111111", "positions_angstrom": [[6.782, 2.084, 7.268], [9.38, 0.678, 12.833], [2.41, 1.189, 8.065], [6.141, 0.869, 5.028], [3.663, 7.963, 15.814], [6.708, 7.78, 6.297], [4.647, 8.402, 14.659], [9.063, 1.528, 11.493], [10.304, 5.422, 9.52], [6.46, 7.918, 11.749], [5.134, 2.264, 11.851], [4.824, 8.987, 5.149], [7.979, 6.825, 6.715], [7.589, 2.154, 11.49], [4.762, 6.102, 9.63], [10.287, 7.036, 9.906], [10.348, 5.186, 7.95], [2.284, 0.604, 9.54], [8.658, 7.059, 9.608], [9.706, 1.882, 7.671], [1.228, 1.616, 10.255], [5.673, 6.408, 12.094], [8.624, 5.379, 9.78], [5.014, 4.557, 7.465], [4.75, 2.058, 10.281], [10.426, 5.354, 6.335], [1.465, 5.712, 5.883], [1.024, 3.034, 11.075], [2.011, 9.522, 9.202], [2.702, 5.34, 8.161], [0.828, 4.412, 10.19], [10.083, 3.88, 5.778], [9.975, 2.875, 11.582], [9.359, 0.531, 8.505], [7.016, 2.098, 5.655], [4.957, 0.007, 5.756], [5.346, 5.989, 5.207], [6.513, 0.741, 8.125], [1.21, 9.049, 7.789], [5.143, 7.518, 5.816], [9.977, 2.309, 6.124], [7.66, 7.768, 10.644], [5.095, 8.375, 10.949], [2.122, 3.298, 12.161], [9.336, 6.486, 5.839], [7.905, 10.429, 8.144], [3.618, 0.89, 10.396], [2.366, 6.455, 7.034], [0.948, 1.643, 5.789], [6.88, 8.585, 13.1], [5.96, 1.323, 9.512], [7.331, 5.355, 6.904], [9.413, 5.714, 12.381], [8.602, 1.874, 5.315], [4.189, 3.469, 9.638], [1.222, 7.476, 7.579], [6.362, 3.542, 5.255], [3.753, 7.246, 6.68], [2.174, 0.802, 6.469], [4.345, 6.891, 11.007], [5.979, 4.816, 6.185], [10.334, 9.829, 8.064], [5.356, 10.391, 7.354], [4.13, 4.898, 8.782], [1.809, 9.721, 6.441], [2.937, 6.617, 11.562], [6.524, 2.582, 12.726], [3.577, 0.885, 5.649], [9.305, 0.728, 10.109], [6.864, 4.204, 12.561], [8.583, 0.819, 14.265], [8.545, 7.534, 8.034], [7.288, 6.343, 20.963], [4.179, 1.304, 17.476], [2.037, 7.462, 21.259], [3.502, 6.4, 16.325], [6.899, 2.726, 16.793], [9.039, 2.211, 21.26], [8.337, 9.866, 14.864], [7.286, 8.869, 20.77], [0.516, 3.672, 16.686], [3.787, 4.878, 22.359], [3.778, 3.622, 20.776], [5.537, 8.835, 22.722], [2.036, 2.213, 21.261], [5.517, 7.464, 19.184], [5.539, 7.461, 21.254], [3.786, 10.128, 22.357], [2.039, 6.028, 22.789], [7.228, 7.932, 16.78], [9.429, 2.569, 18.531], [0.284, 8.869, 20.773], [7.158, 8.74, 18.702], [8.81, 3.212, 16.633], [1.987, 4.911, 16.142], [5.54, 6.027, 22.783], [0.285, 3.619, 20.778], [9.135, 6.926, 14.95], [4.582, 1.83, 15.461], [5.538, 2.211, 21.259], [9.038, 3.584, 22.731], [2.034, 8.835, 22.729], [5.537, 0.775, 22.786], [2.038, 0.777, 22.787], [3.786, 1.096, 20.967], [7.286, 3.619, 20.775], [2.38, 4.871, 18.292], [6.644, 8.949, 15.12], [3.838, 3.179, 18.404], [0.582, 3.673, 18.707], [3.635, 9.726, 18.862], [2.38, 7.698, 19.042], [3.506, 0.966, 14.221], [0.287, 10.124, 22.358], [7.288, 10.123, 22.356], [9.038, 0.774, 22.787], [8.66, 5.034, 17.489], [9.973, 8.84, 17.036], [5.589, 10.107, 19.032], [6.335, 1.084, 17.826], [8.752, 7.503, 19.049], [7.288, 1.094, 20.969], [9.109, 6.926, 17.113], [3.968, 6.449, 18.402], [9.036, 8.832, 22.725], [1.283, 8.459, 17.326], [1.071, 5.329, 14.318], [7.289, 4.877, 22.356], [5.59, 2.41, 19.206], [9.036, 6.026, 22.785], [5.872, 10.668, 15.941], [0.288, 4.876, 22.362], [2.013, 2.413, 19.128], [5.536, 3.586, 22.727], [0.648, 6.445, 16.974], [0.288, 1.092, 20.968], [0.289, 6.341, 20.969], [2.036, 3.586, 22.732], [9.039, 7.46, 21.256], [3.779, 8.871, 20.773], [3.44, 3.447, 16.276], [3.786, 6.345, 20.968], [5.418, 3.224, 14.124], [5.019, 4.822, 18.377], [8.324, 4.309, 11.367], [3.307, 2.023, 12.711], [6.751, 4.183, 18.91], [3.834, 5.299, 13.821], [2.198, 8.58, 15.507], [5.543, 5.12, 13.676], [9.526, 10.682, 17.045], [2.333, 5.173, 12.561], [7.149, 1.554, 13.864], [6.31, 6.008, 14.898], [7.937, 10.46, 18.07], [9.771, 5.547, 14.046], [9.323, 1.594, 15.474], [1.925, 10.181, 18.092], [8.916, 4.15, 14.689], [2.979, 9.731, 14.138], [4.136, 8.513, 17.292]]}, "run_times": ["melt and quench of 2 cells with the learned potential PET-MAD, 64 runs (161 atoms): 2,026 to 5,312 s each on 4 vCPUs (AMD EPYC, Intel Xeon).", "r²SCAN relaxation, 128 runs (161 atoms): 101 to 1,311 s each on 16 vCPUs (AMD EPYC, Intel Xeon).", "HSE06 single point, 4 runs (161 atoms): 416 to 1,036 s each on 16 vCPUs (AMD EPYC, Intel Xeon)."]}